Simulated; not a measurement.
{"series": "Wet etching by H₃PO₄, with 3 further water molecules: Ge–OGeH₃, with GeH₃ or OH on the centre", "what_changes": "the number of OH groups on the centre", "about": "These values are gathered from the members' own records, and the series may have further members that aren't given here. A pair of members is compared in the methods that have both. The methods disagree on it if two put it in opposite orders, each by more than any stated margin, and it's otherwise too close to tell if one is within that margin. Signs are counted likewise. A percentage is null where the mean size is within the margin. Agreement between methods doesn't show that they're right.", "quantities": [{"quantity": "the free-energy barrier at 25 °C, in kJ/mol, as the largest rise from the separate reactants, their complex or an intermediate", "methods_and_checks": ["Each cluster is a free molecule, whose name gives the bond that breaks after a dash, or as atoms 1 and 2 of its SMILES, and one step's rate isn't a film's etch rate. The functionals' values are def2-TZVPD single points by PySCF 2.15.1, in SMD water unless another continuum is named, on B3LYP-D4's structures, which a learned potential proposed, and with B3LYP-D4's vibrations. Any CCSD(T) is Psi4 1.11's DLPNO, with MP2's correction to the basis limit and ωB97M-V's solvation. The separate reactants are the cluster alone, and the etchant with its waters, each at 1 mol/L but for water, which is pure. Every method's barrier is along the path whose top is the lowest found by ωB97M-V, though it may start from a minimum beside that path, and every method's highest free energy is on that same path, which needn't be the lowest by the other methods. These calculations missed their check against measurements. ωB97M-V's barriers are 13 kJ/mol (17%) off on average for molecules in water, and order 49 of 53 clearly different pairs rightly, but its differences are about as far off as the measured ones are large. Against films' etch rates it's 27 kJ/mol (30%) off for Si, Ge and their compounds, and 44 (54%) too low for metals' oxides. It orders only 24 of 35 clear pairs of films rightly, and wrongly makes nitride faster than silica in dilute HF, and Ge slower than Si in H₂O₂."], "members": [{"member": "Ge(GeH₃)₃–OGeH₃", "note": "Associative.", "ωB97M-V": 52.1, "PBE0-D3(BJ)": 59.1, "r²SCAN-D4": 63.6, "LC-ωPBE-D3(BJ)": 52.8, "ωB97M-V in C-PCM": 76.0}, {"member": "Ge(GeH₃)₂(OH)–OGeH₃", "note": "Associative.", "ωB97M-V": 39.4, "PBE0-D3(BJ)": 39.7, "r²SCAN-D4": 40.1, "LC-ωPBE-D3(BJ)": 34.7, "ωB97M-V in C-PCM": 68.6}, {"member": "Ge(GeH₃)(OH)₂–OGeH₃", "note": "Associative.", "ωB97M-V": 47.7, "PBE0-D3(BJ)": 45.8, "r²SCAN-D4": 41.1, "LC-ωPBE-D3(BJ)": 46.7, "ωB97M-V in C-PCM": 58.5}, {"member": "Ge(OH)₃–OGeH₃", "note": "Associative.", "ωB97M-V": 34.2, "PBE0-D3(BJ)": 35.4, "r²SCAN-D4": 28.8, "LC-ωPBE-D3(BJ)": 39.8, "ωB97M-V in C-PCM": 29.5}], "agreement": {"margin": 4.0, "all methods": {"on_each_member's_sign": {"agree": 4, "disagree": 0}, "on_each_pair's_order": {"agree": 4, "disagree": 2}}, "PBE0-D3(BJ) against ωB97M-V": {"on_each_member's_sign": {"agree": 4, "disagree": 0}, "on_each_pair's_order": {"agree": 6, "disagree": 0}, "mean_difference": 1.65, "mean_absolute_difference_as_percent_of_the_mean_size": 6.0, "mean_absolute_difference_in_changes_between_members_as_percent_of_their_mean_size": 44.5}, "r²SCAN-D4 against ωB97M-V": {"on_each_member's_sign": {"agree": 4, "disagree": 0}, "on_each_pair's_order": {"agree": 5, "disagree": 0, "too_close_to_tell": 1}, "mean_difference": 0.05, "mean_absolute_difference_as_percent_of_the_mean_size": 14.0, "mean_absolute_difference_in_changes_between_members_as_percent_of_their_mean_size": 97.4}, "LC-ωPBE-D3(BJ) against ωB97M-V": {"on_each_member's_sign": {"agree": 4, "disagree": 0}, "on_each_pair's_order": {"agree": 5, "disagree": 1}, "mean_difference": 0.15, "mean_absolute_difference_as_percent_of_the_mean_size": 6.9, "mean_absolute_difference_in_changes_between_members_as_percent_of_their_mean_size": 52.6}, "ωB97M-V in C-PCM against ωB97M-V": {"on_each_member's_sign": {"agree": 4, "disagree": 0}, "on_each_pair's_order": {"agree": 5, "disagree": 1}, "mean_difference": 14.8, "mean_absolute_difference_as_percent_of_the_mean_size": 39.6, "mean_absolute_difference_in_changes_between_members_as_percent_of_their_mean_size": 185.2}}}, {"quantity": "the path's highest free energy above the separate reactants at 25 °C, in kJ/mol", "methods_and_checks": ["Each cluster is a free molecule, whose name gives the bond that breaks after a dash, or as atoms 1 and 2 of its SMILES, and one step's rate isn't a film's etch rate. The functionals' values are def2-TZVPD single points by PySCF 2.15.1, in SMD water unless another continuum is named, on B3LYP-D4's structures, which a learned potential proposed, and with B3LYP-D4's vibrations. Any CCSD(T) is Psi4 1.11's DLPNO, with MP2's correction to the basis limit and ωB97M-V's solvation. The separate reactants are the cluster alone, and the etchant with its waters, each at 1 mol/L but for water, which is pure. Every method's barrier is along the path whose top is the lowest found by ωB97M-V, though it may start from a minimum beside that path, and every method's highest free energy is on that same path, which needn't be the lowest by the other methods. These calculations missed their check against measurements. ωB97M-V's barriers are 13 kJ/mol (17%) off on average for molecules in water, and order 49 of 53 clearly different pairs rightly, but its differences are about as far off as the measured ones are large. Against films' etch rates it's 27 kJ/mol (30%) off for Si, Ge and their compounds, and 44 (54%) too low for metals' oxides. It orders only 24 of 35 clear pairs of films rightly, and wrongly makes nitride faster than silica in dilute HF, and Ge slower than Si in H₂O₂."], "members": [{"member": "Ge(GeH₃)₃–OGeH₃", "ωB97M-V": 52.1, "PBE0-D3(BJ)": 59.1, "r²SCAN-D4": 63.6, "LC-ωPBE-D3(BJ)": 52.8, "ωB97M-V in C-PCM": 76.0}, {"member": "Ge(GeH₃)₂(OH)–OGeH₃", "ωB97M-V": 39.4, "PBE0-D3(BJ)": 36.5, "r²SCAN-D4": 37.4, "LC-ωPBE-D3(BJ)": 34.7, "ωB97M-V in C-PCM": 68.6}, {"member": "Ge(GeH₃)(OH)₂–OGeH₃", "ωB97M-V": 47.7, "PBE0-D3(BJ)": 44.6, "r²SCAN-D4": 39.6, "LC-ωPBE-D3(BJ)": 46.7, "ωB97M-V in C-PCM": 58.5}, {"member": "Ge(OH)₃–OGeH₃", "ωB97M-V": 34.2, "PBE0-D3(BJ)": 35.4, "r²SCAN-D4": 28.8, "LC-ωPBE-D3(BJ)": 39.8, "ωB97M-V in C-PCM": 29.5}], "agreement": {"margin": 4.0, "all methods": {"on_each_member's_sign": {"agree": 4, "disagree": 0}, "on_each_pair's_order": {"agree": 4, "disagree": 2}}, "PBE0-D3(BJ) against ωB97M-V": {"on_each_member's_sign": {"agree": 4, "disagree": 0}, "on_each_pair's_order": {"agree": 5, "disagree": 0, "too_close_to_tell": 1}, "mean_difference": 0.55, "mean_absolute_difference_as_percent_of_the_mean_size": 8.2, "mean_absolute_difference_in_changes_between_members_as_percent_of_their_mean_size": 55.5}, "r²SCAN-D4 against ωB97M-V": {"on_each_member's_sign": {"agree": 4, "disagree": 0}, "on_each_pair's_order": {"agree": 5, "disagree": 0, "too_close_to_tell": 1}, "mean_difference": -1.0, "mean_absolute_difference_as_percent_of_the_mean_size": 15.6, "mean_absolute_difference_in_changes_between_members_as_percent_of_their_mean_size": 100.3}, "LC-ωPBE-D3(BJ) against ωB97M-V": {"on_each_member's_sign": {"agree": 4, "disagree": 0}, "on_each_pair's_order": {"agree": 5, "disagree": 1}, "mean_difference": 0.15, "mean_absolute_difference_as_percent_of_the_mean_size": 6.9, "mean_absolute_difference_in_changes_between_members_as_percent_of_their_mean_size": 52.6}, "ωB97M-V in C-PCM against ωB97M-V": {"on_each_member's_sign": {"agree": 4, "disagree": 0}, "on_each_pair's_order": {"agree": 5, "disagree": 1}, "mean_difference": 14.8, "mean_absolute_difference_as_percent_of_the_mean_size": 39.6, "mean_absolute_difference_in_changes_between_members_as_percent_of_their_mean_size": 185.2}}}, {"quantity": "the free energy of the whole reaction with the neutral reagent, between separate molecules with no explicit water at 25 °C, in kJ/mol", "methods_and_checks": ["Each cluster is a free molecule, whose name gives the bond that breaks after a dash, or as atoms 1 and 2 of its SMILES, and one step's rate isn't a film's etch rate. The functionals' values are def2-TZVPD single points by PySCF 2.15.1, in SMD water unless another continuum is named, on B3LYP-D4's structures, which a learned potential proposed, and with B3LYP-D4's vibrations. Any CCSD(T) is Psi4 1.11's DLPNO, with MP2's correction to the basis limit and ωB97M-V's solvation. The separate reactants are the cluster alone, and the etchant with its waters, each at 1 mol/L but for water, which is pure.", "Against eight measured equilibria, ωB97M-V's net reactions are 28 kJ/mol (109%) too favourable for the four in which HF replaces a borate's OH, and 6 (47%) off on average for the rest."], "members": [{"member": "Ge(GeH₃)₃–OGeH₃", "ωB97M-V": -22.3, "PBE0-D3(BJ)": -20.5, "r²SCAN-D4": -16.7, "LC-ωPBE-D3(BJ)": -22.6, "ωB97M-V in C-PCM": -7.9}, {"member": "Ge(GeH₃)₂(OH)–OGeH₃", "ωB97M-V": -19.0, "PBE0-D3(BJ)": -19.1, "r²SCAN-D4": -16.5, "LC-ωPBE-D3(BJ)": -18.0, "CCSD(T)": -16.8, "ωB97M-V in C-PCM": -11.2}, {"member": "Ge(GeH₃)(OH)₂–OGeH₃", "ωB97M-V": -12.7, "PBE0-D3(BJ)": -12.4, "r²SCAN-D4": -10.4, "LC-ωPBE-D3(BJ)": -11.0, "CCSD(T)": -9.8, "ωB97M-V in C-PCM": -7.2}, {"member": "Ge(OH)₃–OGeH₃", "ωB97M-V": 4.8, "PBE0-D3(BJ)": 3.7, "r²SCAN-D4": 5.0, "LC-ωPBE-D3(BJ)": 4.8, "CCSD(T)": 6.6, "ωB97M-V in C-PCM": 8.1}], "agreement": {"margin": 4.0, "all methods": {"on_each_member's_sign": {"agree": 3, "disagree": 0, "too_close_to_tell": 1}, "on_each_pair's_order": {"agree": 3, "disagree": 0, "too_close_to_tell": 3}}, "PBE0-D3(BJ) against ωB97M-V": {"on_each_member's_sign": {"agree": 3, "disagree": 0, "too_close_to_tell": 1}, "on_each_pair's_order": {"agree": 5, "disagree": 0, "too_close_to_tell": 1}, "mean_difference": 0.225, "mean_absolute_difference_as_percent_of_the_mean_size": 5.6, "mean_absolute_difference_in_changes_between_members_as_percent_of_their_mean_size": 10.4}, "r²SCAN-D4 against ωB97M-V": {"on_each_member's_sign": {"agree": 4, "disagree": 0}, "on_each_pair's_order": {"agree": 5, "disagree": 0, "too_close_to_tell": 1}, "mean_difference": 2.65, "mean_absolute_difference_as_percent_of_the_mean_size": 18.0, "mean_absolute_difference_in_changes_between_members_as_percent_of_their_mean_size": 18.7}, "LC-ωPBE-D3(BJ) against ωB97M-V": {"on_each_member's_sign": {"agree": 4, "disagree": 0}, "on_each_pair's_order": {"agree": 5, "disagree": 0, "too_close_to_tell": 1}, "mean_difference": 0.6, "mean_absolute_difference_as_percent_of_the_mean_size": 5.1, "mean_absolute_difference_in_changes_between_members_as_percent_of_their_mean_size": 8.0}, "ωB97M-V in C-PCM against ωB97M-V": {"on_each_member's_sign": {"agree": 4, "disagree": 0}, "on_each_pair's_order": {"agree": 3, "disagree": 0, "too_close_to_tell": 3}, "mean_difference": 7.75, "mean_absolute_difference_as_percent_of_the_mean_size": 52.7, "mean_absolute_difference_in_changes_between_members_as_percent_of_their_mean_size": 40.6}, "CCSD(T) against ωB97M-V": {"on_each_member's_sign": {"agree": 3, "disagree": 0}, "on_each_pair's_order": {"agree": 3, "disagree": 0}, "mean_difference": 2.3, "mean_absolute_difference_as_percent_of_the_mean_size": 18.9, "mean_absolute_difference_in_changes_between_members_as_percent_of_their_mean_size": 4.6}}}]}